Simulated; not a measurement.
{"formula": "CaBiO3", "space_group": "R3", "property": "electronic permittivity and Born charges", "method": {"name": "HSE06 perturbation theory, with the ions held, on the structure from r²SCAN", "program": "dft", "known_error": "In our tests of HSE06 on 19 crystals without moments, the electronic permittivity was typically 2% from the measured one, and at worst 35% too low."}, "notes": ["The indices and the reflectance, at normal incidence, hold well below the gap and above the vibrations, and the polarisability is by Clausius and Mossotti's relation. A single permittivity is a mean over directions, and the single index and the reflectance follow from the mean electronic permittivity. The principal indices are listed lowest first, and the birefringence is their spread.", "Tensors have x along a and y in the plane of a and b, and a Born tensor is that of the atom at its site's listed position, with a row for each direction of the field. An element's sites are numbered in the structure's order.", "The structure's stability wasn't tested in HSE06.", "The values leave out spin–orbit coupling.", "The remaining notes are on the crystal's structure and ground state.", "The gap in r²SCAN is typically 20 to 30% too narrow, by our tests."], "caution": "The crystal's structure or ground state is in some doubt; see the notes after the results.", "values": {"electronic_permittivity": 4.38, "refractive_index": 2.09, "principal_refractive_indices": [1.948, 2.163, 2.163], "birefringence": 0.215, "reflectance_below_the_gap": 0.125, "electronic_polarisability_Å3_per_formula_unit": 9.41, "electronic_permittivity_tensor": [[4.68, 0, 0], [0, 4.68, 0], [0, 0, 3.79]], "born_charges_e": [{"site": "Ca1", "mean": 2.63, "tensor": [[2.54, 0.23, 0], [-0.23, 2.54, 0], [0, 0, 2.81]]}, {"site": "Ca2", "mean": 2.5, "tensor": [[2.36, 0.01, 0], [-0.01, 2.36, 0], [0, 0, 2.78]]}, {"site": "Bi1", "mean": 4.47, "tensor": [[4.98, 0.01, 0], [-0.01, 4.98, 0], [0, 0, 3.46]]}, {"site": "Bi2", "mean": 4.45, "tensor": [[5.29, -0.03, 0], [0.03, 5.29, 0], [0, 0, 2.77]]}, {"site": "O1", "mean": -2.34, "tensor": [[-2.93, 0.58, 0.27], [0.37, -2.01, 0.31], [0.17, 0.43, -2.09]]}, {"site": "O2", "mean": -2.34, "tensor": [[-3.08, -0.66, 0.17], [-0.3, -2.09, -0.34], [0.49, -0.38, -1.85]]}]}, "structure": {"cell": {"a": 5.853, "c": 15.031}, "sites": [["Ca", "3a", 0, 0, 0], ["Ca", "3a", 0, 0, 0.2766], ["Bi", "3a", 0, 0, 0.4905], ["Bi", "3a", 0, 0, 0.78], ["O", "9b", 0.0572, 0.7138, 0.5566], ["O", "9b", 0.0695, 0.3779, 0.0656]], "relaxed_in": "r²SCAN", "starting_structure": "a calculated one from the Open Quantum Materials Database"}, "ground_state": {"method": "r²SCAN", "program": "dft", "energy_above_hull_meV_per_atom": 12, "magnetic_order": "none"}, "notes_on_the_results": {"notes": ["The remaining notes are on the crystal's structure and ground state.", "Another structure of this formula, one from OQMD in space group R3 too but with its atoms arranged differently, lies 12 meV per atom below the crystal."]}, "run_times": {"this_property": ["HSE06 single point (10 atoms, 3×3×3 k-mesh): 9 s on 16 vCPUs (AMD EPYC).", "HSE06 DFPT permittivity and Born charges with their ground state (10 atoms, 3×3×3 k-mesh, further k-points of its own for the field's response): 32 s on 16 vCPUs (AMD EPYC).", "Together these used 11 vCPU-minutes."]}}